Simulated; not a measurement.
{"formula": "EuCuBi", "space_group": "P6_3/mmc", "property": "magnetic ordering temperature, exchange couplings and magnons", "method": {"name": "r²SCAN+U (U = 5.4 eV on Eu) linear response, with a classical Monte Carlo", "program": "The DFT code and UppASD 6.0.2"}, "notes": ["These values belong to the calculated collinear order, which may well not be the real one, and another order would have others.", "The spins are turned slightly, with all the electrons free to relax, and the energy is mapped on E = −Σ J e·e over pairs of unit vectors, so a positive J favours parallel spins.", "The model leaves out anisotropy, which can hold a collinear order against a small gain.", "The Curie–Weiss temperature is much rougher than an ordering temperature, and can have the wrong sign where couplings compete.", "A coupling's neighbours are the number of such pairs that an atom of its first site has, on average.", "The values leave out spin–orbit coupling.", "The remaining notes are on the crystal's structure and ground state.", "r²SCAN puts Eu's filled 4f levels too high, which narrows the gap of a compound of divalent Eu or closes it, and its volume can be 5% too small."], "caution": "Some of these results are doubtful; see the notes after them.", "structure": {"cell": {"a": 4.582, "c": 8.431}, "sites": [["Eu", "2a", 0, 0, 0], ["Cu", "2c", "1/3", "2/3", 0.25], ["Bi", "2d", "1/3", "2/3", 0.75]], "relaxed_in": "r²SCAN+rVV10", "starting_structure": "a calculated one from the Materials Project"}, "values": {"curie_temperature_K": null, "mean_field_temperature_K": null, "curie_weiss_temperature_K": -22, "model_keeps_the_order": false, "magnon_bandwidth_meV": null, "mean_spins_with_what_they_induce_μB": {"Eu": 7.01}, "chief_couplings": [{"pair": "Eu–Eu", "distance_Å": 4.22, "neighbours": 2, "J_meV": -0.01}, {"pair": "Eu–Eu", "distance_Å": 4.58, "neighbours": 6, "J_meV": 0.08}, {"pair": "Eu–Eu", "distance_Å": 6.23, "neighbours": 12, "J_meV": -0.4}, {"pair": "Eu–Eu", "distance_Å": 7.94, "neighbours": 6, "J_meV": -0.16}, {"pair": "Eu–Eu", "distance_Å": 8.99, "neighbours": 12, "J_meV": 0.06}, {"pair": "Eu–Eu", "distance_Å": 9.6, "neighbours": 12, "J_meV": -0.03}, {"pair": "Eu–Eu", "distance_Å": 11.58, "neighbours": 6, "J_meV": -0.1}, {"pair": "Eu–Eu", "distance_Å": 11.58, "neighbours": 6, "J_meV": 0.0}]}, "measured": ["The measured magnetic order of its Eu atoms is antiferromagnetic, down to 2 K, by magnetic susceptibility, on a single crystal (Wang et al., arXiv:2303.11894, 2023).", "The measured Néel temperature of its Eu atoms is 11.2 K, by susceptibility and heat capacity, on a single crystal (Wang et al., arXiv:2303.11894, 2023).", "The measured Weiss temperature is −11.2 K, along c, from a Curie–Weiss fit, on a single crystal (Wang et al., arXiv:2303.11894, 2023).", "The measured Weiss temperature is −11 K, in the basal plane, from a Curie–Weiss fit, on a single crystal (Wang et al., arXiv:2303.11894, 2023).", "A real order can be non-collinear, or repeat over a longer distance than any of the few arrangements that are calculated.", "A measured Weiss temperature is the intercept of a fit, and depends on the range that is fitted and on the crystal field as well as on the exchange.", "Measured: Curie-Weiss temperature -11 K (for Eu, in the basal plane, from a Curie–Weiss fit, on a single crystal)."], "ground_state": {"method": "r²SCAN+rVV10", "program": "dft", "energy_above_hull_meV_per_atom": 53, "magnetic_order": "ferromagnetic"}, "notes_on_the_results": {"notes": ["Europium's couplings are weak, so they can be sensitive to the PAW data, to the U, and to the orbitals on which that acts, which here are orthogonalised pseudo-atomic ones.", "In this calculation it is a metal.", "All of one atom's couplings add up to: Eu −5.58 meV. The model fades them out between 12 and 24 Å, and each sum is of the faded ones, though the chief couplings are given whole.", "Cooled in UppASD, the model ends in a spiral with a period of about 8.0 Å, 4.3 meV per spin below this order. In that state the Eu–Eu pairs at 6.23 Å that are parallel in this order have a mean cosine of −0.71, and the Eu–Eu pairs at 8.99 Å that are parallel in this order have a mean cosine of −0.26.", "In a classical Monte Carlo (UppASD) the cooled state orders at 6.1 K, against 11 K in mean field. Since that state isn't the collinear order that was calculated, neither of its temperatures is given as a value. Couplings from small turns may not hold so far from the calculated order, so they suggest only that turning some spins would lower it.", "The response is on a k-mesh of 726 points, with a smearing of 0.1 eV.", "A metal's distant couplings converge slowly. In our test on 142 metals of up to 16 atoms, by the force theorem, a k-mesh 1.5 times as fine, with the couplings faded out by 36 Å, changed the mean-field temperature by a median 1%. It changed those stiffnesses and magnon speeds that we would give as values by a median 3%, and one in ten by over 14%, and it reversed the order's stability against small turns in 9 of the metals.", "The remaining notes are on the crystal's structure and ground state.", "r²SCAN+rVV10 can choose the wrong magnetic order in a metal."]}, "run_times": {"this_property": ["r²SCAN+U single point (6 atoms, 144 k-points, spin-polarised, light settings): 9 s on 4 vCPUs (AMD EPYC).", "r²SCAN+U single point with exchange couplings (6 atoms, 726 k-points, spin-polarised): 6.5 min on 16 vCPUs (Intel Xeon).", "UppASD, classical Heisenberg Monte Carlo temperature scan with the model's ground state (2 spins and 742 couplings per cell, supercells of some thousands of spins): 4.9 min on 2 vCPUs (AMD EPYC).", "Together these used 1.9 vCPU-hours."]}}